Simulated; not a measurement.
{"formula": "Ba2LaMg", "space_group": "P4mm", "property": "electric field gradients and quadrupole couplings", "method": {"name": "r²SCAN", "program": "dft", "known_error": "These runs use the DFT code's usual PAW data, as the ground state did."}, "notes": ["The gradients are for atoms at rest. Vzz is the tensor's principal value of largest size. A coupling is the size of eQVzz/h, for the isotope's tabulated quadrupole moment Q (Stone, IAEA, INDC(NDS)-0833, 2021). A site's number counts its element's sites in the structure's order.", "The gradients are those of the magnetic state, whose order, uneven filling of the orbitals or slight distortion can give a site a gradient or an asymmetry that the structure's symmetry forbids. Where it makes a site's atoms differ, the largest is given. An NQR line leaves out the hyperfine field of that order, which would split it.", "The remaining notes are on the crystal's structure and ground state.", "r²SCAN can give a metal moments that are too large, or that the real one lacks, and can choose the wrong order."], "caution": "Some of these results are doubtful; see the notes after them.", "structure": {"cell": {"a": 4.231, "c": 10.525}, "sites": [["Ba", "1a", 0, 0, 0], ["Ba", "1b", 0.5, 0.5, 0.355], ["La", "1a", 0, 0, 0.621], ["Mg", "1b", 0.5, 0.5, 0.7789]], "relaxed_in": "r²SCAN", "starting_structure": "a calculated one from the Alexandria database"}, "values": {"sites": {"Ba1": {"Vzz_1e21_V_per_m2": -3.97, "asymmetry": 0.0, "isotope": "137Ba", "quadrupole_coupling_size_MHz": 22.7, "highest_NQR_line_MHz": 11.3}, "Ba2": {"Vzz_1e21_V_per_m2": -3.78, "asymmetry": 0.0, "isotope": "137Ba", "quadrupole_coupling_size_MHz": 21.6, "highest_NQR_line_MHz": 10.8}, "La": {"Vzz_1e21_V_per_m2": 9.34, "asymmetry": 0.0, "Vzz_axis": "along c", "isotope": "139La", "quadrupole_coupling_size_MHz": 46.5, "highest_NQR_line_MHz": 9.97}, "Mg": {"Vzz_1e21_V_per_m2": -0.07, "asymmetry": 0.0, "isotope": "25Mg", "quadrupole_coupling_size_MHz": 0.344, "highest_NQR_line_MHz": 0.103}}}, "ground_state": {"method": "r²SCAN", "program": "dft", "energy_above_hull_meV_per_atom": null, "magnetic_order": "ferromagnetic"}, "notes_on_the_results": {"notes": ["At Ba1, Ba2 and Mg, a coarser mesh of k-points may change the gradient by up to a quarter, or by 0.04 × 10²¹ V/m² where it is small.", "The remaining notes are on the crystal's structure and ground state.", "We don't give the energy above the hull, which is in doubt."]}, "run_times": {"this_property": ["r²SCAN single point with electric field gradients (4 atoms, 5,408 k-points, spin-polarised): 2.9 min on 16 vCPUs (Intel Xeon).", "r²SCAN single point with electric field gradients on a coarser k-mesh as a check (4 atoms, 2,250 k-points, spin-polarised): 3.9 min on 4 vCPUs (Intel Xeon).", "Together these used 61 vCPU-minutes."]}}